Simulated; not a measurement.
{"formula": "PbS", "space_group": "Fm-3m", "property": "lattice thermal conductivity", "of": {"temperature_K": 600}, "method": {"name": "the phonons' Boltzmann equation with three-phonon, four-phonon and isotope scattering, and wave-like tunnelling between branches, on forces from r²SCAN+rVV10", "program": "The DFT code, phono3py 4.13 and FourPhonon 1.3, with our own scripts for the force constants", "known_error": "In our tests near 300 K, some in PBEsol, crystals that were too anharmonic for this method or had imaginary modes came out at 0.3 to 4 times the measured value."}, "notes": ["Wavevectors q are in the reciprocal axes of the conventional cell.", "The vibrations are calculated without spin–orbit coupling, which can shift them with such heavy atoms.", "The remaining notes are on the crystal's structure and ground state.", "The ground state's two gaps alone don't show whether spin–orbit coupling has inverted the bands.", "Without spin–orbit coupling, the gap in r²SCAN+rVV10 of a compound of Pb, Bi or Po can be far wider than the real one, as it is in PbTe and Bi₂Te₃.", "With spin–orbit coupling a gap in r²SCAN+rVV10 is usually too narrow, unless the bands are inverted, so it needn't be nearer the real one than the gap without."], "caution": "Some of these results are doubtful; see the notes after them.", "values": {"conductivity_W_per_m_K": null}, "structure": {"cell": {"a": 5.941}, "sites": [["Pb", "4a", 0, 0, 0], ["S", "4b", 0.5, 0.5, 0.5]], "relaxed_in": "r²SCAN+rVV10", "starting_structure": "a calculated one from the Materials Project"}, "measured": ["The measured thermal conductivity of the lattice is 2.48 W/(m K), at 300 K, by steady-state heat flow, on a piece of natural galena (Popov et al., Condensed Matter and Interphases, 2020).", "Defects scatter too, so a real sample's value tends to lie below a perfect crystal's."], "ground_state": {"method": "r²SCAN+rVV10", "program": "dft", "energy_above_hull_meV_per_atom": 0, "magnetic_order": "none"}, "notes_on_the_results": {"notes": ["The conductivity isn't settled, since in displacements as large as thermal motion's at 600 K the cubic forces are 31.9% of the harmonic ones, and we trust force constants of the lattice at rest only up to 30%. The fitted force constants give no imaginary phonon.", "Its phonons' widths are on average 23.5% of their frequencies, counting none as over 100%, where we trust this perturbation theory only up to 8%. The solution itself came to 0.87 W/(m K), as a mean over directions. That and the figures below may be far off, and count as no values. In our tests, crystals that were too anharmonic mostly came out at 0.4 to 0.9 times their measured conductivities, but CuI at 4 times. The force constants were fitted to the forces in 72 randomly displaced supercells, with Born charges found by perturbation theory with r²SCAN.", "The heat capacity is 1.57 MJ/(m³ K). In displacements as large as classical thermal motion's, the cubic forces are 32% of the harmonic ones. The strongest bonds set that figure, which says little of a loosely held atom. Over all the modes, most of which carry little heat, the phonons' widths are on average 23.5% of their frequencies. Four-phonon collisions make 29% of the scattering of those that carry the heat.", "Half of the heat is carried by phonons below 91 cm⁻¹, and nine tenths below 173, in a spectrum that reaches 241. Half is carried by free paths of over 0.60 nm, in modes that hold 26% of the heat capacity. Half is carried by phonons that are faster than 2.8 km/s, and half by those that live longer than 0.36 ps. These medians follow whichever modes still carry the heat, so more scattering can raise them.", "By frequency, in steps of 20 cm⁻¹ from zero, the shares of the heat are 10, 16, 11, 9, 6, 10, 14, 9, 8 and 4%, with 4% above 200. By branch, counted from the lowest at each wavevector, they are 19, 11, 21, 20, 19 and 10%.", "These are the 8 modes with the largest shares of the heat on this mesh of 9,261 wavevectors, each with its number of equivalent wavevectors, its frequency, speed and lifetime, and their joint share: branch 3 at q = (1/21, 1/21, 1/21), ×8, 15 cm⁻¹, 3.3 km/s, 6.9 ps, 1.4%; branch 1 at q = (2/21, 2/21, 0), ×12, 11 cm⁻¹, 1.4 km/s, 27 ps, 1.1%; branch 2 at q = (2/21, 0, 0), ×6, 8 cm⁻¹, 1.4 km/s, 41 ps, 1.1%; branch 1 at q = (2/21, 0, 0), ×6, 8 cm⁻¹, 1.4 km/s, 41 ps, 1.1%; branch 1 at q = (5/21, 1/7, 1/21), ×48, 23 cm⁻¹, 1.6 km/s, 5.7 ps, 1.0%; branch 2 at q = (1/7, 1/21, 1/21), ×24, 16 cm⁻¹, 2.0 km/s, 6.0 ps, 0.9%; branch 1 at q = (4/21, 2/21, 0), ×24, 17 cm⁻¹, 1.3 km/s, 15 ps, 0.9%; branch 1 at q = (1/7, 1/21, 1/21), ×24, 15 cm⁻¹, 1.8 km/s, 6.7 ps, 0.9%. The modes nearest Γ also stand for the longer waves that the mesh misses, so their shares, and those of the lowest frequencies, depend on the mesh. The four-phonon rates are sampled at random, so the lifetime and share of a mode that is scattered mostly that way can be far off.", "It would be 37% higher without four-phonon scattering, the same with one isotope of each element, and 3% lower by relaxation times, which treat every collision as resisting the flow. Tunnelling between modes gives 25% of it, or 0.22 W/(m K), which is left out of the shares of the heat above. Our own correction for the longest sound waves, which phono3py's mesh samples poorly, gives 2% of the conductivity. In grains of 100 nm, whose walls scatter every phonon, it is 0.85 W/(m K), or 98% as much. That includes 0.22 W/(m K) of tunnelling, which was calculated again with the walls' scattering added to the modes' widths. Of the heat in those grains, tunnelling aside, half is carried below 98 cm⁻¹ and nine tenths below 174, and the lowest three branches carry 50%. Tunnelling isn't calculated again for the mean values without four-phonon scattering and with one isotope of each element, but is held at 0.22 W/(m K).", "By the fitted force constants, the lowest optical mode at Γ is 64 cm⁻¹, with 87% of its kinetic energy on S and 13% on Pb; and the lowest mode of the waves that double the cell, at X, is 42 cm⁻¹, moving the atoms mostly across the wavevector, with 98% of its kinetic energy on Pb. A mode can be low because its atoms are heavy, so these shares needn't show which atom is held most loosely.", "At 600 K its phonons are strongly damped. Heat then also shifts their frequencies, which is left out, and can change the value by a third or more.", "A separate calculation of its harmonic spectrum, by frozen waves, found no imaginary mode at its own wavevectors.", "The remaining notes are on the crystal's structure and ground state.", "The crystal's relaxation began in space group R3m with 2 atoms in the primitive cell, and ended within 0.03 Å of the higher symmetry of space group Fm-3m."]}, "run_times": {"this_property": ["Drawing of randomly displaced supercells: 1 s on 4 vCPUs (AMD EPYC).", "r²SCAN+rVV10 single point, 76 runs: from 6 s (24 atoms, 16 k-points) to 21 s (30 atoms, 3×3×3 k-mesh) on 16 vCPUs, summing to 15 min.", "r²SCAN DFPT permittivity and Born charges with their ground state (2 atoms, 9×9×9 k-mesh, further k-points of its own for the field's response): 82 s on 4 vCPUs (AMD EPYC).", "phono3py and FourPhonon, phonon Boltzmann transport with three-phonon scattering and randomly sampled four-phonon processes, after a fit of force constants to given forces (2 atoms, 9,261 three-phonon q-points): 1.9 min on 16 vCPUs (AMD EPYC).", "Together these used 4.6 vCPU-hours."]}}